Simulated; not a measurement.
{"conductor": "PdSi (MnP type)", "space_group": "Pnma (62)", "shape": "a free-standing (001) film with both faces ending in Si that, as cut, lies 0.73 Å above the next layer, of Pd", "atoms_in_the_bare_cut's_repeat": "Pd8Si8", "nominal_thickness_nm_at_r²SCAN's_lattice": 1.23, "series": ["The (001) films of PdSi (MnP type) with both faces ending in Si that, as cut, lies 0.73 Å above the next layer, of Pd", "Conductors' bare films of about 1.15 nm in thickness"], "about": "The ballistic conductance counts the channels that are open along the current, with the atoms at rest. It's the most that this perfect periodic structure could pass, with ideal contacts, and isn't a resistivity: a real line conducts far less once it's longer than a mean free path, and roughness can scatter its surface's states most.", "method": "Plane-wave PAW DFT in VASP, in r²SCAN, PBEsol, RPBE and PBEsol+SOC, at 450 eV, with the datasets Si and Pd, about 15 Å of vacuum and no dipole correction. The structure is r²SCAN's, and in PBEsol and RPBE it's scaled evenly to that method's own bulk volume, without being relaxed again. PBEsol+SOC adds spin–orbit coupling to PBEsol's converged potential, without further self-consistency. The self-consistent run, which gives the work function, has a Gaussian smearing of 0.06 eV, and k-points that span 60 Å or more. In its fixed potential we took the bands and their slopes at 1086 k-points in r²SCAN, on a mesh that is 3 times as fine near the Fermi level. Our own script then continued each level linearly across its cell of that mesh, found the chemical potential at 300 K, and averaged the number of open channels over the electrons' energies. The bulk's values are calculated likewise, along the same direction. The nominal thickness is that of a layer that holds the conductor's atoms at the bulk's mean volume for an atom. The excess energy is at 0 K, over as much of the bulk crystal as its atoms make. 1 fΩ m² is 10⁻¹⁵ Ω m², and one quantum is 77.5 µS.", "structure_found_by": "It's a flat cut through the crystal. It keeps r²SCAN's bulk lattice along its plane, in the shortest repeat. PBEsol relaxed all its atoms, both as cut and from a shaken start with no symmetry. The shaken one ended no lower, to within 6 meV, so r²SCAN then relaxed the other. Longer repeats and other packings weren't searched, so it needn't be the lowest form, and a real film might reconstruct or break up. r²SCAN's relaxation has 0.1 eV of smearing, and k-points that span 40 Å or more. With those it also tried a start with parallel moments and one with mixed signs. No moment of 0.1 μB stayed that lowers the cell by 3 meV, so the final runs start with no spin.", "tests": "Our sums gave free electrons' exact conductance within 1% in one, two and three dimensions, but they can miscount at a node or a small gap, usually upwards, unless the mesh there is very fine. Several metals' bulk conductances are within about 1% of those that a second code, our DFT code, gave by another method, and CoSi's and CuAl2's within 3%. A finer mesh moved most tested bulks' by at most about 1%. In seven films, of Cu, Ru, Mo, NiAl, MoP, CoSi and NbAs, a cutoff of 600 eV, 5 Å more vacuum, denser k-points or a finer mesh for the bands moved r²SCAN's conductance by at most 1.1%, its excess energy by 0.4% and its work function by 0.03 eV (0.7%). ", "lab_check": "The conductance hasn't been checked against measurements. The work functions missed our check, on 24 clean faces of ten elements, in films of 1.5 nm or more, against Derry, Kern and Worth's recommended values (as arXiv:1902.07811 quotes them). On average r²SCAN's were 0.28 eV (5.9%) off, PBEsol's 0.20 eV (4.2%) and RPBE's 0.41 eV (8.7%), mostly too low, where our mark was 5%. Their changes between faces were 38 to 43% off, against a mark of 35%, though about 89% had the right sign.", "results": {"r²SCAN": {"ballistic_conductance_along": {"[010]": {"in_quanta_of_2e2_over_h_per_nm_of_width": 8.79, "per_area_of_the_cross_section_per_fOhm_m2": 0.555, "the_bulk's_per_fOhm_m2": 0.491, "over_the_bulk's": 1.13, "quanta_with_the_chemical_potential_shifted_by_eV": {"-0.2": 8.07, "-0.1": 8.29, "+0.1": 8.98, "+0.2": 7.9}, "conductivity_over_the_bulk's_if_all_states_had_one_lifetime": 0.748}, "[100]": {"in_quanta_of_2e2_over_h_per_nm_of_width": 6.27, "per_area_of_the_cross_section_per_fOhm_m2": 0.396, "the_bulk's_per_fOhm_m2": 0.605, "over_the_bulk's": 0.654, "quanta_with_the_chemical_potential_shifted_by_eV": {"-0.2": 5.03, "-0.1": 5.18, "+0.1": 8.31, "+0.2": 8.53}, "conductivity_over_the_bulk's_if_all_states_had_one_lifetime": 0.393}}, "density_of_states_at_the_chemical_potential_per_eV_and_atom_of_the_conductor": 0.51, "the_bulk's_density_of_states": 0.25, "work_function_eV": 4.62, "excess_energy_eV_per_atom": 0.255, "excess_energy_per_nominal_surface_J_m2": 1.69}, "PBEsol": {"lengths_scaled_by": 0.9943, "ballistic_conductance_along": {"[010]": {"in_quanta_of_2e2_over_h_per_nm_of_width": 8.87, "per_area_of_the_cross_section_per_fOhm_m2": 0.563, "the_bulk's_per_fOhm_m2": 0.499, "over_the_bulk's": 1.13, "quanta_with_the_chemical_potential_shifted_by_eV": {"-0.2": 8.08, "-0.1": 8.29, "+0.1": 9.07, "+0.2": 7.89}, "conductivity_over_the_bulk's_if_all_states_had_one_lifetime": 0.752}, "[100]": {"in_quanta_of_2e2_over_h_per_nm_of_width": 6.26, "per_area_of_the_cross_section_per_fOhm_m2": 0.398, "the_bulk's_per_fOhm_m2": 0.604, "over_the_bulk's": 0.658, "quanta_with_the_chemical_potential_shifted_by_eV": {"-0.2": 5.11, "-0.1": 5.15, "+0.1": 8.59, "+0.2": 8.54}, "conductivity_over_the_bulk's_if_all_states_had_one_lifetime": 0.399}}, "density_of_states_at_the_chemical_potential_per_eV_and_atom_of_the_conductor": 0.535, "the_bulk's_density_of_states": 0.26, "work_function_eV": 4.62, "excess_energy_eV_per_atom": 0.27, "excess_energy_per_nominal_surface_J_m2": 1.81}, "RPBE": {"lengths_scaled_by": 1.0116, "ballistic_conductance_along": {"[010]": {"in_quanta_of_2e2_over_h_per_nm_of_width": 9.08, "per_area_of_the_cross_section_per_fOhm_m2": 0.567, "the_bulk's_per_fOhm_m2": 0.486, "over_the_bulk's": 1.17, "quanta_with_the_chemical_potential_shifted_by_eV": {"-0.2": 8.1, "-0.1": 8.33, "+0.1": 8.87, "+0.2": 7.9}, "conductivity_over_the_bulk's_if_all_states_had_one_lifetime": 0.778}, "[100]": {"in_quanta_of_2e2_over_h_per_nm_of_width": 6.03, "per_area_of_the_cross_section_per_fOhm_m2": 0.376, "the_bulk's_per_fOhm_m2": 0.581, "over_the_bulk's": 0.648, "quanta_with_the_chemical_potential_shifted_by_eV": {"-0.2": 5.05, "-0.1": 5.07, "+0.1": 8.13, "+0.2": 8.4}, "conductivity_over_the_bulk's_if_all_states_had_one_lifetime": 0.389}}, "density_of_states_at_the_chemical_potential_per_eV_and_atom_of_the_conductor": 0.581, "the_bulk's_density_of_states": 0.273, "work_function_eV": 4.5, "excess_energy_eV_per_atom": 0.207, "excess_energy_per_nominal_surface_J_m2": 1.35}, "PBEsol+SOC": {"lengths_scaled_by": 0.9943, "ballistic_conductance_along": {"[010]": {"in_quanta_of_2e2_over_h_per_nm_of_width": 8.75, "per_area_of_the_cross_section_per_fOhm_m2": 0.556, "the_bulk's_per_fOhm_m2": 0.492, "over_the_bulk's": 1.13, "quanta_with_the_chemical_potential_shifted_by_eV": {"-0.2": 8.05, "-0.1": 8.26, "+0.1": 8.96, "+0.2": 7.84}, "conductivity_over_the_bulk's_if_all_states_had_one_lifetime": 0.736}, "[100]": {"in_quanta_of_2e2_over_h_per_nm_of_width": 6.15, "per_area_of_the_cross_section_per_fOhm_m2": 0.39, "the_bulk's_per_fOhm_m2": 0.601, "over_the_bulk's": 0.649, "quanta_with_the_chemical_potential_shifted_by_eV": {"-0.2": 5.07, "-0.1": 5.1, "+0.1": 8.43, "+0.2": 8.48}, "conductivity_over_the_bulk's_if_all_states_had_one_lifetime": 0.391}}, "density_of_states_at_the_chemical_potential_per_eV_and_atom_of_the_conductor": 0.525, "the_bulk's_density_of_states": 0.261}}, "agreement_on_the_conductance_per_area": {"[010]": {"range_across_methods_as_percent_of_their_mean": 2, "it_is": "above the bulk's in every method"}, "[100]": {"range_across_methods_as_percent_of_their_mean": 5, "it_is": "below the bulk's in every method"}}, "inside_the_film": {"about": "In r²SCAN. The shares of the conductance along [010] weigh each state by its projections on the atoms' spheres, which favour d orbitals.", "layers": 16, "spacings_of_the_top_layers_in_the_bulk_and_here_A": [[0.73, 0.697], [0.723, 0.639], [0.73, 0.659]], "percent_of_the_conductance_by_layer_from_the_top": [["Si", 7.1], ["Pd", 10.7], ["Pd", 8.4], ["Si", 3.3], ["Si", 2.7], ["Pd", 7.5], ["Pd", 7.5], ["Si", 2.9], ["Si", 2.9], ["Pd", 7.5], ["Pd", 7.5], ["Si", 2.7], ["Si", 3.3], ["Pd", 8.4], ["Pd", 10.7], ["Si", 7.1]]}, "structure_in_r²SCAN": {"repeat_A": [[3.4497, 0.0, 0.0], [0.0, 5.5894, 0.0]], "currents'_directions": {"[010]": [1.0, 0.0, 0.0], "[100]": [0.0, -1.0, 0.0]}, "atoms_A": [["Si", 4.312, -1.04, 7.637], ["Pd", 2.587, -2.713, 8.335], ["Pd", 2.587, 0.008, 8.973], ["Si", 4.312, -3.807, 9.632], ["Si", 2.587, -1.79, 10.586], ["Pd", 4.312, -0.007, 11.328], ["Pd", 4.312, -2.809, 12.014], ["Si", 2.587, -4.596, 12.756], ["Si", 4.312, -0.993, 13.644], ["Pd", 2.587, -2.781, 14.386], ["Pd", 2.587, 0.007, 15.072], ["Si", 4.312, -3.799, 15.814], ["Si", 2.587, -1.782, 16.768], ["Pd", 4.312, -0.008, 17.427], ["Pd", 4.312, -2.876, 18.065], ["Si", 2.587, -4.55, 18.763]]}, "run_times": ["r²SCAN relaxation of a bulk crystal, in VASP, 2 runs (8 atoms): 133 to 293 s each on 16 vCPUs (AMD EPYC).", "r²SCAN bands of a bulk crystal, in VASP (8 atoms): 978 s on 32 vCPUs (AMD EPYC).", "PBEsol relaxation of a bulk crystal, in VASP, 2 runs (8 atoms): 43 to 218 s each on 16 vCPUs (Intel Xeon).", "PBEsol bands of a bulk crystal, in VASP (8 atoms): 445 s on 32 vCPUs (AMD EPYC).", "RPBE relaxation of a bulk crystal, in VASP, 2 runs (8 atoms): 90 to 262 s each on 16 vCPUs (AMD EPYC, Intel Xeon).", "RPBE bands of a bulk crystal, in VASP (8 atoms): 380 s on 32 vCPUs (AMD EPYC).", "PBEsol bands with spin–orbit coupling of a bulk crystal, in VASP (8 atoms): 1,431 s on 32 vCPUs (AMD EPYC).", "PBEsol relaxation of a film, in VASP, 2 runs (16 atoms): 493 to 623 s each on 16 vCPUs (AMD EPYC).", "r²SCAN relaxation of a film, in VASP (16 atoms): 1,271 s on 16 vCPUs (AMD EPYC).", "r²SCAN single point of a film, in VASP, 2 runs (16 atoms): 1,049 to 1,052 s each on 16 vCPUs (AMD EPYC, Intel Xeon).", "r²SCAN bands of a film, in VASP (16 atoms): 12,442 s on 16 vCPUs (AMD EPYC).", "r²SCAN single point of a bulk crystal, in VASP (8 atoms): 557 s on 16 vCPUs (AMD EPYC).", "PBEsol bands of a film, in VASP (16 atoms): 9,483 s on 16 vCPUs (Intel Xeon).", "PBEsol single point of a bulk crystal, in VASP (8 atoms): 149 s on 16 vCPUs (AMD EPYC).", "RPBE bands of a film, in VASP (16 atoms): 4,858 s on 16 vCPUs (AMD EPYC).", "RPBE single point of a bulk crystal, in VASP (8 atoms): 127 s on 16 vCPUs (Intel Xeon).", "PBEsol bands with spin–orbit coupling of a film, in VASP (16 atoms): 21,343 s on 16 vCPUs (Intel Xeon)."]}